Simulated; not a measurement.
{"material": "TiCo₃ on Si(111)", "family": "metallic compounds on silicon and germanium", "design": {"semiconductor": "Si", "face": "(111)", "contact": "TiCo3"}, "name": "TiCo₃ on Si(111)", "semiconductor": "Si", "semiconductor_face": "(111)", "contact": "TiCo3", "contact_structure": "relaxed from COD 1523987", "contact_space_group": "Pm-3m", "spin": "parallel moments", "terminating_element": null, "segregated_element": null, "method": "Periodic cells of alternating semiconductor and contact, each with two interfaces and its own orientation of the contact, which takes the strain. The learned potential PET-MAD chose each cell's endings and arrangement. Our DFT code then relaxed all but the semiconductor's middle in r²SCAN (PAW, 480 eV). A barrier joins r²SCAN's Fermi level to the bulk's HSE06 band edges through the electrostatic potential in that middle, with spin–orbit coupling in the valence edge. It and the interface energy are means of the cell's two interfaces. The interface energy is against the bulk semiconductor and the strained contact, whose strain energy is the learned potential's, at the chemical potentials given, which are in the middle of any range that is left free, and against the pure element for any added atoms. That with no reservoir has each cell at the potentials that favour it least, of those that the two crystals allow. A relaxation has settled once its forces are under 0.12 eV/Å and the next step promises under 0.03 eV, or once they are under 0.35 eV/Å and two steps have gained under 0.03 eV.", "check_against_measurements": {"summary": "This method failed its comparison with measurements on such contacts. Against published barriers of 12 compound contacts on Si and Ge, half of them sputtered nitrides and most with one reading, it was 0.30 eV off (root mean square). The difference between two contacts was 0.36 eV off, which is worse than the 0.26 eV of predicting none, and had the right sign in only 7 of 18 pairs that differ by 0.2 eV or more. Three of the nitrides, including the worst miss, had an amorphous layer at the interface, which the calculation lacks, but it fails without them too. SiGe and interface energies are unchecked. So these values are this method's, and aren't known to be a real contact's.", "properties": {}}, "notes": ["every interface is clean and at 0 K; the search lets the outer 3 to 4 Å of each crystal mix, which for a reactive metal can take up most or all of the contact, as that may be only 11 Å thick", "the search is short and can miss the lowest arrangement, and the barriers have no image lowering or band bending", "the k-mesh is shifted to leave out the zone's centre, so states at a band's very edge aren't sampled; a negative barrier means that the Fermi level lies in the band, and its size is rough", "VASP supplied the band edges' small steps from the k-mesh to the true extrema, and the spin–orbit shift", "the learned potential has no spin; in r²SCAN the moments were set parallel and no other order was tried, though the real crystal may be antiferromagnetic or nonmagnetic"], "caution": "Some of these results are doubtful; see the notes after them.", "electron_barrier_eV": 0.56, "hole_barrier_eV": 0.56, "hse06_band_gap_eV": 1.12, "interface_energy_J_per_m2": 0.25, "interface_energy_with_no_reservoir_J_per_m2": 0.26, "values_are": "means over the cells", "cells_without_a_result": 0, "barrier_standard_error_eV": 0.1, "barrier_standard_error_is": "from the 0.14 eV by which such a contact's cells usually scatter", "chemical_potentials_against_the_elements_eV": {"Si": 0.0, "Ti": -0.37, "Co": -0.12}, "cells": [{"contact_face": "(111)", "contact_strains_percent": [0.3, 0.3], "area_angstrom2": 89.7, "formula": "Co82Si110Ti28", "electron_barrier_eV": 0.57, "hole_barrier_eV": 0.55, "interface_energy_J_per_m2": 0.21, "rough_electron_barriers_at_the_semiconductors_upper_and_lower_faces_from_the_field_in_its_middle_eV": [0.47, 0.67], "depth_of_the_deepest_atom_whose_bonding_differs_from_the_bulks_angstrom": 3.9, "k_mesh": [4, 4, 1], "largest_force_eV_per_angstrom": 0.1, "relaxation_settled": true, "thickest_mixed_layer_angstrom": 3.2, "contact_atoms": 110, "contact_atoms_over_3.6_angstrom_from_the_semiconductors": 57, "structure_from_the_learned_potential": {"lattice_angstrom": [[-1.923, 9.993, 0.0], [-7.693, -6.662, 0.0], [3.504, 3.689, 37.282]], "species": ["Ti", "Ti", "Co", "Co", "Co", "Co", "Ti", "Co", "Co", "Co", "Co", "Co", "Co", "Co", "Co", "Ti", "Ti", "Si", "Si", "Co", "Co", "Co", "Co", "Co", "Ti", "Ti", "Ti", "Co", "Co", "Co", "Co", "Co", "Si", "Si", "Si", "Si", "Si", "Si", "Si", "Si", "Co", "Si", "Si", "Si", "Si", "Si", "Si", "Si", "Si", "Si", "Si", "Si", "Si", "Si", "Si", "Si", "Si", "Si", "Si", "Si", "Si", "Si", "Si", "Si", "Si", "Si", "Si", "Si", "Si", "Si", "Si", "Si", "Si", "Si", "Si", "Si", "Si", "Si", "Si", "Si", "Si", "Si", "Si", "Si", "Si", "Si", "Si", "Si", "Si", "Si", "Si", "Si", "Si", "Si", "Si", "Si", "Si", "Si", "Si", "Si", "Si", "Si", "Si", "Si", "Si", "Si", "Si", "Si", "Si", "Si", "Si", "Si", "Si", "Si", "Si", "Si", "Si", "Si", "Si", "Si", "Si", "Si", "Si", "Si", "Si", "Si", "Si", "Ti", "Co", "Si", "Si", "Si", "Si", "Si", "Si", "Si", "Si", "Si", "Si", "Si", "Co", "Co", "Co", "Co", "Co", "Co", "Co", "Co", "Co", "Co", "Ti", "Ti", "Si", "Ti", "Si", "Si", "Ti", "Ti", "Co", "Co", "Ti", "Co", "Co", "Co", "Co", "Co", "Co", "Co", "Co", "Ti", "Co", "Co", "Co", "Co", "Co", "Co", "Ti", "Ti", "Ti", "Ti", "Co", "Co", "Co", "Co", "Co", "Co", "Co", "Co", "Co", "Co", "Co", "Co", "Ti", "Ti", "Ti", "Ti", "Co", "Co", "Co", "Co", "Co", "Co", "Co", "Co", "Co", "Co", "Co", "Co", "Ti", "Ti", "Ti", "Ti", "Co", "Co", "Co", "Co", "Co", "Co", "Co", "Co"], "cartesian_positions_angstrom": [[-7.081, -4.474, -14.676], [-4.172, 3.892, -14.679], [-2.236, 5.582, -14.614], [-4.69, 6.444, -14.597], [-2.769, 8.147, -14.535], [-6.642, 4.718, -14.537], [-8.075, 0.593, -14.536], [-1.823, 3.03, -14.528], [-8.56, 3.09, -14.505], [-7.5, -1.913, -14.514], [-6.183, 2.288, -14.516], [-5.664, -0.256, -14.489], [-1.394, 0.584, -14.467], [-5.144, -2.722, -14.472], [-3.748, 1.462, -14.481], [-3.26, -1.07, -14.485], [-3.201, 6.778, -12.825], [-8.231, -3.107, -12.714], [-5.342, 5.223, -12.735], [-5.785, -4.056, -12.524], [-7.7, -5.813, -12.516], [-6.608, 0.915, -12.524], [-2.833, 4.328, -12.577], [-4.281, 0.146, -12.498], [-2.392, 1.679, -12.466], [-7.299, 3.386, -12.478], [-6.075, -1.546, -12.459], [-8.506, -0.828, -12.414], [-9.023, 1.74, -12.313], [-4.875, 2.771, -12.394], [-3.737, -2.559, -12.054], [-1.798, -0.83, -12.06], [-7.302, -4.367, -10.856], [-7.854, 0.526, -10.724], [-5.266, 1.237, -10.807], [-2.291, 5.677, -10.756], [-2.047, 9.692, -10.628], [-3.542, -0.631, -10.627], [-3.487, 3.403, -10.628], [-4.799, -3.88, -10.534], [-1.352, 3.696, -10.564], [-4.011, 7.362, -10.476], [-5.7, 3.891, -10.314], [-7.671, -2.22, -7.579], [-7.713, 0.05, -8.367], [-1.909, 3.314, -8.388], [-5.699, -3.392, -8.331], [-3.83, -0.079, -8.312], [-9.636, 3.309, -8.279], [-3.869, 6.718, -8.202], [-5.794, 3.308, -8.083], [-5.761, 1.05, -7.496], [-1.937, 1.111, -7.499], [-3.814, 4.434, -7.457], [-1.913, 7.776, -7.443], [-7.736, 4.43, -7.436], [-3.872, -2.244, -7.399], [-7.693, -2.221, -5.104], [-1.923, 7.773, -5.104], [-5.77, 1.11, -5.104], [-7.693, 4.442, -5.104], [-1.923, 1.11, -5.104], [-3.846, 4.442, -5.104], [-3.846, -2.221, -5.104], [-5.77, -1.11, -4.318], [-7.693, 2.221, -4.318], [-3.846, 2.221, -4.318], [-5.77, 5.552, -4.318], [-7.693, -4.442, -4.318], [-1.923, 5.552, -4.318], [-1.923, -1.11, -4.318], [-5.77, -1.11, -1.963], [-7.693, 2.221, -1.963], [-3.846, 2.221, -1.963], [-5.77, 5.552, -1.963], [-7.693, -4.442, -1.963], [-1.923, 5.552, -1.963], [-1.923, -1.11, -1.963], [-3.846, 0.0, -1.178], [-5.77, 3.331, -1.178], [-1.923, 3.331, -1.178], [-3.846, 6.662, -1.178], [-5.77, -3.331, -1.178], [-7.693, 0.0, -1.178], [-1.923, 9.993, -1.178], [-3.846, 0.0, 1.178], [-5.77, 3.331, 1.178], [-1.923, 3.331, 1.178], [-3.846, 6.662, 1.178], [-5.77, -3.331, 1.178], [-7.693, 0.0, 1.178], [-1.923, 9.993, 1.178], [-1.923, 1.11, 1.963], [-3.846, 4.442, 1.963], [-7.693, -2.221, 1.963], [-1.923, 7.773, 1.963], [-3.846, -2.221, 1.963], [-5.77, 1.11, 1.963], [-7.693, 4.442, 1.963], [-1.923, 1.11, 4.318], [-3.846, 4.442, 4.318], [-7.693, -2.221, 4.318], [-1.923, 7.773, 4.318], [-3.846, -2.221, 4.318], [-5.77, 1.11, 4.318], [-7.693, 4.442, 4.318], [-7.693, -4.442, 5.104], [-1.923, 5.552, 5.104], [-5.77, -1.11, 5.104], [-7.693, 2.221, 5.104], [-1.923, -1.11, 5.104], [-3.846, 2.221, 5.104], [-5.77, 5.552, 5.104], [-5.764, 5.604, 7.42], [-7.707, 2.229, 7.443], [-3.839, 2.227, 7.471], [-5.767, -1.089, 7.467], [-1.906, -1.093, 7.458], [-1.991, 5.539, 7.494], [-7.672, -4.45, 7.483], [-7.735, -0.003, 8.159], [-5.82, 3.402, 8.255], [-9.61, 3.328, 8.309], [-5.752, -3.291, 8.302], [-3.893, 6.706, 8.35], [-3.828, -0.032, 8.33], [-1.86, 3.312, 8.377], [-3.799, 2.384, 10.018], [-4.546, 7.107, 10.476], [-4.334, 4.872, 10.475], [-7.777, -0.205, 10.473], [-6.644, 3.594, 10.496], [-4.922, -3.222, 10.596], [-7.298, -2.639, 10.633], [-3.726, -0.774, 10.614], [-9.134, 3.335, 10.651], [-1.229, 2.302, 10.698], [-2.318, 7.59, 10.737], [-5.728, 0.996, 10.791], [-2.358, 4.584, 11.713], [-5.958, 5.237, 11.982], [-5.399, 2.802, 12.169], [-1.225, 6.326, 12.445], [-4.36, 0.383, 12.424], [-0.294, 1.198, 12.482], [-4.012, -2.108, 12.473], [-6.139, -3.723, 12.471], [-7.179, 1.231, 12.505], [-1.809, 8.745, 12.586], [-8.358, -3.044, 12.616], [-6.403, -1.214, 12.653], [-3.673, 6.811, 12.759], [-2.211, -0.481, 12.756], [-2.736, 2.175, 12.807], [-7.624, 3.758, 12.843], [-4.266, 4.345, 13.219], [-1.706, 4.837, 14.542], [-4.583, -3.464, 14.545], [-6.057, 4.006, 14.567], [-5.013, -0.987, 14.555], [-5.552, 1.459, 14.574], [-7.458, -0.165, 14.556], [-6.497, -5.101, 14.599], [-2.149, 7.316, 14.622], [-6.966, -2.631, 14.591], [-7.922, 2.339, 14.596], [-2.618, -1.846, 14.634], [-1.197, 2.35, 14.664], [-3.099, 0.677, 14.662], [-0.644, -0.127, 14.78], [-3.57, 3.08, 14.857], [-4.062, 5.753, 14.865], [-6.96, 5.144, 16.611], [-3.118, 8.44, 16.665], [-6.0, 0.12, 16.608], [-2.141, 3.474, 16.694], [-4.618, 4.276, 16.774], [-8.396, 0.959, 16.657], [-3.608, -0.717, 16.686], [-7.439, -4.028, 16.691], [-5.086, 6.812, 16.696], [-8.87, 3.465, 16.665], [-4.111, 1.74, 16.712], [-7.945, -1.545, 16.604], [-5.513, -2.374, 16.614], [-1.678, 0.955, 16.693], [-6.465, 2.612, 16.606], [-2.599, 5.93, 16.692], [-5.044, 2.89, 18.709], [-1.18, 6.228, 18.685], [-4.089, -2.093, 18.694], [-0.225, 1.235, 18.703], [-2.63, 2.067, 18.723], [-6.488, -1.278, 18.651], [-3.588, 7.05, 18.69], [-7.424, 3.748, 18.663], [-3.114, 4.563, 18.72], [-6.96, 1.231, 18.664], [-2.154, -0.442, 18.694], [-6.004, -3.751, 18.684], [-5.524, 5.413, 18.701], [-1.667, 8.73, 18.68], [-4.567, 0.382, 18.71], [-0.708, 3.737, 18.71], [-3.103, 0.677, 20.736], [-6.986, -2.654, 20.753], [-4.087, 5.671, 20.74], [-7.921, 2.363, 20.682], [-0.736, -0.154, 20.685], [-4.579, -3.466, 20.701], [-1.691, 4.851, 20.727], [-5.513, 1.492, 20.693], [-1.178, 2.351, 20.754], [-5.06, -1.011, 20.724], [-2.16, 7.344, 20.706], [-6.003, 4.032, 20.716], [-3.603, 3.173, 20.746], [-7.436, -0.165, 20.693], [-2.64, -1.845, 20.699], [-6.48, -5.127, 20.722]]}, "structure_relaxed_in_r2scan": {"lattice_angstrom": [[-1.923, 9.993, 0.0], [-7.693, -6.662, 0.0], [3.51, 3.731, 37.504]], "species": ["Ti", "Ti", "Co", "Co", "Co", "Co", "Ti", "Co", "Co", "Co", "Co", "Co", "Co", "Co", "Co", "Ti", "Ti", "Si", "Si", "Co", "Co", "Co", "Co", "Co", "Ti", "Ti", "Ti", "Co", "Co", "Co", "Co", "Co", "Si", "Si", "Si", "Si", "Si", "Si", "Si", "Si", "Co", "Si", "Si", "Si", "Si", "Si", "Si", "Si", "Si", "Si", "Si", "Si", "Si", "Si", "Si", "Si", "Si", "Si", "Si", "Si", "Si", "Si", "Si", "Si", "Si", "Si", "Si", "Si", "Si", "Si", "Si", "Si", "Si", "Si", "Si", "Si", "Si", "Si", "Si", "Si", "Si", "Si", "Si", "Si", "Si", "Si", "Si", "Si", "Si", "Si", "Si", "Si", "Si", "Si", "Si", "Si", "Si", "Si", "Si", "Si", "Si", "Si", "Si", "Si", "Si", "Si", "Si", "Si", "Si", "Si", "Si", "Si", "Si", "Si", "Si", "Si", "Si", "Si", "Si", "Si", "Si", "Si", "Si", "Si", "Si", "Si", "Si", "Ti", "Co", "Si", "Si", "Si", "Si", "Si", "Si", "Si", "Si", "Si", "Si", "Si", "Co", "Co", "Co", "Co", "Co", "Co", "Co", "Co", "Co", "Co", "Ti", "Ti", "Si", "Ti", "Si", "Si", "Ti", "Ti", "Co", "Co", "Ti", "Co", "Co", "Co", "Co", "Co", "Co", "Co", "Co", "Ti", "Co", "Co", "Co", "Co", "Co", "Co", "Ti", "Ti", "Ti", "Ti", "Co", "Co", "Co", "Co", "Co", "Co", "Co", "Co", "Co", "Co", "Co", "Co", "Ti", "Ti", "Ti", "Ti", "Co", "Co", "Co", "Co", "Co", "Co", "Co", "Co", "Co", "Co", "Co", "Co", "Ti", "Ti", "Ti", "Ti", "Co", "Co", "Co", "Co", "Co", "Co", "Co", "Co"], "cartesian_positions_angstrom": [[-7.071, -4.504, -14.712], [-4.122, 3.918, -14.669], [-2.203, 5.568, -14.646], [-4.672, 6.444, -14.674], [-2.752, 8.149, -14.591], [-6.637, 4.655, -14.624], [-8.057, 0.56, -14.46], [-1.781, 2.972, -14.584], [-8.526, 3.042, -14.549], [-7.468, -1.935, -14.581], [-6.145, 2.263, -14.545], [-5.639, -0.26, -14.531], [-1.394, 0.547, -14.541], [-5.116, -2.766, -14.512], [-3.744, 1.446, -14.507], [-3.251, -1.101, -14.384], [-3.217, 6.745, -12.807], [-8.195, -3.121, -12.744], [-5.447, 5.288, -12.822], [-5.837, -4.055, -12.57], [-7.712, -5.825, -12.612], [-6.571, 0.933, -12.532], [-2.746, 4.297, -12.631], [-4.269, 0.179, -12.526], [-2.362, 1.688, -12.396], [-7.316, 3.399, -12.421], [-6.062, -1.533, -12.47], [-8.46, -0.84, -12.436], [-9.027, 1.713, -12.339], [-4.877, 2.852, -12.425], [-3.754, -2.541, -12.053], [-1.829, -0.864, -12.025], [-7.348, -4.447, -10.867], [-7.834, 0.544, -10.731], [-5.228, 1.324, -10.772], [-2.242, 5.653, -10.767], [-2.065, 9.703, -10.64], [-3.578, -0.624, -10.613], [-3.506, 3.415, -10.684], [-4.861, -3.843, -10.547], [-1.376, 3.641, -10.549], [-4.01, 7.309, -10.48], [-5.715, 3.949, -10.319], [-7.681, -2.21, -7.574], [-7.719, 0.06, -8.365], [-1.917, 3.327, -8.378], [-5.719, -3.396, -8.322], [-3.844, -0.078, -8.294], [-9.646, 3.305, -8.288], [-3.888, 6.716, -8.194], [-5.785, 3.297, -8.093], [-5.768, 1.05, -7.481], [-1.942, 1.116, -7.502], [-3.822, 4.436, -7.459], [-1.926, 7.774, -7.444], [-7.735, 4.415, -7.439], [-3.884, -2.245, -7.395], [-7.693, -2.221, -5.104], [-1.923, 7.773, -5.104], [-5.77, 1.11, -5.104], [-7.693, 4.442, -5.104], [-1.923, 1.11, -5.104], [-3.846, 4.442, -5.104], [-3.846, -2.221, -5.104], [-5.77, -1.11, -4.318], [-7.693, 2.221, -4.318], [-3.846, 2.221, -4.318], [-5.77, 5.552, -4.318], [-7.693, -4.442, -4.318], [-1.923, 5.552, -4.318], [-1.923, -1.11, -4.318], [-5.77, -1.11, -1.963], [-7.693, 2.221, -1.963], [-3.846, 2.221, -1.963], [-5.77, 5.552, -1.963], [-7.693, -4.442, -1.963], [-1.923, 5.552, -1.963], [-1.923, -1.11, -1.963], [-3.846, 0.0, -1.178], [-5.77, 3.331, -1.178], [-1.923, 3.331, -1.178], [-3.846, 6.662, -1.178], [-5.77, -3.331, -1.178], [-7.693, 0.0, -1.178], [-1.923, 9.993, -1.178], [-3.846, 0.0, 1.178], [-5.77, 3.331, 1.178], [-1.923, 3.331, 1.178], [-3.846, 6.662, 1.178], [-5.77, -3.331, 1.178], [-7.693, 0.0, 1.178], [-1.923, 9.993, 1.178], [-1.923, 1.11, 1.963], [-3.846, 4.442, 1.963], [-7.693, -2.221, 1.963], [-1.923, 7.773, 1.963], [-3.846, -2.221, 1.963], [-5.77, 1.11, 1.963], [-7.693, 4.442, 1.963], [-1.923, 1.11, 4.318], [-3.846, 4.442, 4.318], [-7.693, -2.221, 4.318], [-1.923, 7.773, 4.318], [-3.846, -2.221, 4.318], [-5.77, 1.11, 4.318], [-7.693, 4.442, 4.318], [-7.693, -4.442, 5.104], [-1.923, 5.552, 5.104], [-5.77, -1.11, 5.104], [-7.693, 2.221, 5.104], [-1.923, -1.11, 5.104], [-3.846, 2.221, 5.104], [-5.77, 5.552, 5.104], [-5.79, 5.611, 7.434], [-7.708, 2.246, 7.433], [-3.846, 2.221, 7.453], [-5.766, -1.081, 7.462], [-1.919, -1.087, 7.453], [-2.003, 5.534, 7.485], [-7.698, -4.437, 7.463], [-7.741, 0.008, 8.124], [-5.813, 3.403, 8.26], [-9.619, 3.344, 8.279], [-5.793, -3.278, 8.322], [-3.895, 6.714, 8.34], [-3.837, -0.019, 8.335], [-1.892, 3.304, 8.359], [-3.801, 2.403, 10.032], [-4.545, 7.116, 10.457], [-4.332, 4.869, 10.503], [-7.756, -0.252, 10.433], [-6.701, 3.623, 10.47], [-4.885, -3.129, 10.658], [-7.258, -2.65, 10.531], [-3.743, -0.789, 10.616], [-9.158, 3.331, 10.634], [-1.25, 2.334, 10.709], [-2.312, 7.61, 10.762], [-5.724, 0.956, 10.77], [-2.346, 4.567, 11.698], [-5.966, 5.237, 11.967], [-5.434, 2.804, 12.119], [-1.175, 6.321, 12.403], [-4.343, 0.386, 12.44], [-0.316, 1.18, 12.474], [-3.963, -2.096, 12.527], [-6.122, -3.784, 12.552], [-7.174, 1.281, 12.59], [-1.837, 8.77, 12.624], [-8.282, -3.013, 12.611], [-6.342, -1.211, 12.532], [-3.685, 6.759, 12.736], [-2.211, -0.487, 12.758], [-2.739, 2.173, 12.795], [-7.633, 3.762, 12.858], [-4.254, 4.311, 13.218], [-1.743, 4.822, 14.449], [-4.499, -3.472, 14.502], [-6.028, 3.992, 14.612], [-4.965, -0.986, 14.554], [-5.495, 1.458, 14.497], [-7.447, -0.201, 14.587], [-6.488, -5.087, 14.655], [-2.093, 7.311, 14.616], [-6.935, -2.589, 14.659], [-7.907, 2.347, 14.656], [-2.559, -1.855, 14.656], [-1.158, 2.371, 14.668], [-3.084, 0.681, 14.69], [-0.649, -0.11, 14.769], [-3.547, 3.082, 14.946], [-4.036, 5.727, 14.92], [-6.934, 5.144, 16.674], [-3.087, 8.421, 16.73], [-5.981, 0.093, 16.639], [-2.105, 3.495, 16.781], [-4.592, 4.278, 16.834], [-8.374, 0.974, 16.662], [-3.546, -0.735, 16.664], [-7.406, -4.06, 16.711], [-5.072, 6.804, 16.761], [-8.832, 3.462, 16.736], [-4.118, 1.722, 16.787], [-7.922, -1.553, 16.662], [-5.501, -2.379, 16.658], [-1.669, 0.984, 16.764], [-6.437, 2.594, 16.67], [-2.57, 5.926, 16.756], [-5.015, 2.892, 18.84], [-1.154, 6.226, 18.787], [-4.062, -2.085, 18.766], [-0.196, 1.244, 18.815], [-2.629, 2.069, 18.844], [-6.45, -1.274, 18.752], [-3.577, 7.068, 18.798], [-7.38, 3.749, 18.741], [-3.095, 4.566, 18.855], [-6.92, 1.226, 18.75], [-2.132, -0.429, 18.775], [-5.96, -3.752, 18.782], [-5.497, 5.417, 18.83], [-1.639, 8.73, 18.766], [-4.535, 0.374, 18.781], [-0.68, 3.733, 18.831], [-3.091, 0.684, 20.831], [-6.95, -2.663, 20.898], [-4.056, 5.673, 20.897], [-7.891, 2.372, 20.786], [-0.732, -0.202, 20.865], [-4.509, -3.42, 20.873], [-1.658, 4.865, 20.934], [-5.49, 1.467, 20.888], [-1.16, 2.344, 20.933], [-5.034, -0.995, 20.804], [-2.114, 7.337, 20.824], [-5.976, 4.035, 20.865], [-3.585, 3.189, 20.911], [-7.401, -0.18, 20.84], [-2.603, -1.845, 20.816], [-6.462, -5.114, 20.858]]}}, {"contact_face": "(111)", "contact_strains_percent": [0.3, 0.3], "area_angstrom2": 89.7, "formula": "Co82Si112Ti27", "electron_barrier_eV": 0.55, "hole_barrier_eV": 0.57, "interface_energy_J_per_m2": 0.29, "rough_electron_barriers_at_the_semiconductors_upper_and_lower_faces_from_the_field_in_its_middle_eV": [0.7, 0.4], "depth_of_the_deepest_atom_whose_bonding_differs_from_the_bulks_angstrom": 3.9, "k_mesh": [4, 4, 1], "largest_force_eV_per_angstrom": 0.154, "relaxation_settled": false, "thickest_mixed_layer_angstrom": 2.6, "contact_atoms": 109, "contact_atoms_over_3.6_angstrom_from_the_semiconductors": 51, "structure_from_the_learned_potential": {"lattice_angstrom": [[-1.923, 9.993, 0.0], [-7.693, -6.662, 0.0], [-1.676, -3.276, 37.171]], "species": ["Ti", "Ti", "Co", "Co", "Co", "Co", "Co", "Co", "Co", "Co", "Ti", "Co", "Co", "Co", "Ti", "Co", "Si", "Si", "Si", "Ti", "Ti", "Co", "Co", "Ti", "Co", "Co", "Co", "Co", "Co", "Co", "Co", "Co", "Si", "Si", "Si", "Si", "Co", "Si", "Si", "Si", "Si", "Si", "Si", "Si", "Ti", "Si", "Si", "Si", "Si", "Si", "Si", "Si", "Si", "Si", "Si", "Si", "Si", "Si", "Si", "Si", "Si", "Si", "Si", "Si", "Si", "Si", "Si", "Si", "Si", "Si", "Si", "Si", "Si", "Si", "Si", "Si", "Si", "Si", "Si", "Si", "Si", "Si", "Si", "Si", "Si", "Si", "Si", "Si", "Si", "Si", "Si", "Si", "Si", "Si", "Si", "Si", "Si", "Si", "Si", "Si", "Si", "Si", "Si", "Si", "Si", "Si", "Si", "Si", "Si", "Si", "Si", "Si", "Si", "Si", "Si", "Si", "Si", "Si", "Si", "Si", "Si", "Si", "Si", "Si", "Si", "Si", "Si", "Si", "Si", "Si", "Co", "Si", "Si", "Si", "Si", "Si", "Co", "Si", "Si", "Si", "Si", "Co", "Co", "Co", "Co", "Co", "Ti", "Co", "Co", "Co", "Ti", "Co", "Si", "Si", "Si", "Ti", "Si", "Co", "Co", "Ti", "Co", "Co", "Co", "Co", "Co", "Co", "Co", "Co", "Co", "Co", "Ti", "Ti", "Ti", "Co", "Co", "Co", "Co", "Ti", "Ti", "Ti", "Ti", "Co", "Co", "Co", "Co", "Co", "Co", "Co", "Co", "Co", "Co", "Co", "Co", "Ti", "Ti", "Ti", "Ti", "Co", "Co", "Co", "Co", "Co", "Co", "Co", "Co", "Co", "Co", "Co", "Co", "Ti", "Ti", "Ti", "Ti", "Co", "Co", "Co", "Co", "Co", "Co", "Co", "Co"], "cartesian_positions_angstrom": [[-7.903, 0.183, -14.681], [-6.849, -4.771, -14.639], [-5.926, 1.891, -14.566], [-1.132, 0.23, -14.561], [-2.623, 7.724, -14.551], [-1.595, 2.807, -14.548], [-7.393, -2.238, -14.543], [-5.444, -0.622, -14.526], [-8.366, 2.722, -14.554], [-3.507, 1.083, -14.507], [-4.012, 3.559, -14.521], [-2.119, 5.231, -14.497], [-4.984, -3.104, -14.471], [-4.527, 6.053, -14.441], [-3.079, -1.426, -14.478], [-6.44, 4.376, -14.443], [-0.974, 1.617, -12.714], [-7.295, 1.828, -12.691], [-5.981, 5.748, -12.663], [-4.922, 0.761, -12.686], [-2.164, 9.088, -12.698], [-6.567, -3.373, -12.558], [-1.608, 6.686, -12.535], [-1.088, 4.254, -12.539], [-6.916, -0.683, -12.494], [-3.534, 4.986, -12.397], [-3.015, 2.497, -12.384], [-5.479, 3.261, -12.377], [-2.562, -0.017, -12.339], [-3.968, 7.369, -12.331], [-4.566, -1.823, -12.217], [-7.879, 4.044, -12.14], [-7.294, -4.639, -10.756], [-6.338, -1.903, -10.794], [-2.749, 6.229, -10.662], [-7.978, 0.218, -10.637], [-5.216, -3.834, -10.593], [-4.538, 2.209, -10.593], [-1.583, -1.154, -10.57], [-4.014, -0.33, -10.53], [-2.78, 3.786, -10.51], [-5.157, 7.016, -10.49], [-6.273, 4.099, -10.471], [-8.64, 2.68, -10.43], [-1.942, 1.348, -10.099], [-5.666, -3.38, -8.385], [-3.782, 6.632, -8.356], [-7.71, -0.016, -8.292], [-1.9, 3.409, -8.274], [-9.514, 3.343, -8.302], [-5.78, 3.333, -8.27], [-3.868, -0.054, -8.215], [-7.602, -2.243, -7.51], [-5.79, 1.106, -7.492], [-1.909, 1.125, -7.487], [-3.857, 4.439, -7.458], [-1.918, 7.787, -7.456], [-3.794, -2.272, -7.444], [-7.665, 4.474, -7.397], [-7.693, -2.221, -5.104], [-1.923, 7.773, -5.104], [-5.77, 1.11, -5.104], [-7.693, 4.442, -5.104], [-1.923, 1.11, -5.104], [-3.846, 4.442, -5.104], [-3.846, -2.221, -5.104], [-5.77, -1.11, -4.318], [-7.693, 2.221, -4.318], [-3.846, 2.221, -4.318], [-5.77, 5.552, -4.318], [-7.693, -4.442, -4.318], [-1.923, 5.552, -4.318], [-1.923, -1.11, -4.318], [-5.77, -1.11, -1.963], [-7.693, 2.221, -1.963], [-3.846, 2.221, -1.963], [-5.77, 5.552, -1.963], [-7.693, -4.442, -1.963], [-1.923, 5.552, -1.963], [-1.923, -1.11, -1.963], [-3.846, 0.0, -1.178], [-5.77, 3.331, -1.178], [-1.923, 3.331, -1.178], [-3.846, 6.662, -1.178], [-5.77, -3.331, -1.178], [-7.693, 0.0, -1.178], [-1.923, 9.993, -1.178], [-3.846, 0.0, 1.178], [-5.77, 3.331, 1.178], [-1.923, 3.331, 1.178], [-3.846, 6.662, 1.178], [-5.77, -3.331, 1.178], [-7.693, 0.0, 1.178], [-1.923, 9.993, 1.178], [-1.923, 1.11, 1.963], [-3.846, 4.442, 1.963], [-7.693, -2.221, 1.963], [-1.923, 7.773, 1.963], [-3.846, -2.221, 1.963], [-5.77, 1.11, 1.963], [-7.693, 4.442, 1.963], [-1.923, 1.11, 4.318], [-3.846, 4.442, 4.318], [-7.693, -2.221, 4.318], [-1.923, 7.773, 4.318], [-3.846, -2.221, 4.318], [-5.77, 1.11, 4.318], [-7.693, 4.442, 4.318], [-7.693, -4.442, 5.104], [-1.923, 5.552, 5.104], [-5.77, -1.11, 5.104], [-7.693, 2.221, 5.104], [-1.923, -1.11, 5.104], [-3.846, 2.221, 5.104], [-5.77, 5.552, 5.104], [-1.926, -1.056, 7.401], [-7.681, -4.484, 7.434], [-3.822, 2.215, 7.457], [-5.764, 5.596, 7.467], [-5.847, -1.136, 7.486], [-1.988, 5.563, 7.508], [-7.663, 2.22, 7.52], [-3.891, -0.029, 8.206], [-5.803, -3.364, 8.283], [-1.918, 9.964, 8.337], [-5.68, 3.385, 8.33], [-3.866, 6.776, 8.321], [-1.864, 3.302, 8.349], [-7.78, -0.005, 8.36], [-3.338, 8.069, 10.312], [-9.124, 2.669, 10.487], [-3.276, -0.305, 10.476], [-2.39, 2.228, 10.501], [-5.66, 5.994, 10.571], [-8.166, -2.649, 10.512], [-4.674, 3.806, 10.511], [-5.996, -3.567, 10.511], [-7.641, -5.181, 10.608], [-7.234, 4.043, 10.613], [-8.281, 0.09, 10.728], [-5.705, -1.382, 10.851], [-2.119, 7.596, 12.204], [-3.366, 3.265, 12.278], [-0.937, 2.572, 12.338], [-1.318, 5.04, 12.307], [-6.842, -0.086, 12.384], [-3.785, 5.685, 12.454], [-4.452, -0.664, 12.46], [-5.839, 4.059, 12.45], [-4.348, -3.256, 12.528], [-7.613, 2.283, 12.549], [-6.247, -5.042, 12.554], [-0.348, -0.055, 12.606], [-2.42, -1.771, 12.651], [-5.193, 1.567, 12.643], [-2.719, 0.95, 12.734], [-6.679, -2.631, 12.764], [-2.81, 4.744, 14.402], [-5.238, 5.568, 14.466], [-8.589, -0.241, 14.453], [-8.129, -2.726, 14.484], [-3.327, 7.19, 14.47], [-9.058, 2.218, 14.494], [-1.853, -0.276, 14.523], [-6.15, -1.127, 14.495], [-6.654, 1.39, 14.536], [-7.187, 3.865, 14.535], [-2.343, 2.296, 14.561], [-5.713, -3.623, 14.573], [-4.239, 0.614, 14.61], [-4.738, 3.177, 14.622], [-7.647, -5.183, 14.664], [-3.865, -1.942, 14.731], [-4.727, 6.938, 16.557], [-8.598, 3.607, 16.558], [-3.781, 1.974, 16.58], [-7.626, -1.358, 16.509], [-6.655, 5.256, 16.565], [-2.813, 8.595, 16.57], [-5.706, 0.272, 16.593], [-1.853, 3.644, 16.577], [-5.242, -2.223, 16.598], [-1.388, 1.123, 16.57], [-6.184, 2.778, 16.568], [-2.326, 6.119, 16.496], [-3.281, -0.532, 16.586], [-7.156, -3.854, 16.579], [-4.245, 4.471, 16.546], [-8.106, 1.115, 16.532], [-5.698, 4.184, 18.591], [-1.847, 7.513, 18.565], [-4.739, -0.816, 18.597], [-0.902, 2.508, 18.586], [-7.615, 2.519, 18.604], [-3.77, 5.852, 18.574], [-6.676, -2.471, 18.607], [-2.829, 0.848, 18.598], [-6.182, -4.981, 18.595], [-2.33, -1.653, 18.582], [-7.143, 0.021, 18.585], [-3.302, 3.356, 18.584], [-4.262, -3.322, 18.589], [-0.411, 0.01, 18.587], [-5.226, 1.682, 18.606], [-1.373, 5.014, 18.567], [-6.673, 1.397, 20.667], [-2.825, 4.746, 20.596], [-5.684, -3.597, 20.636], [-1.852, -0.259, 20.612], [-8.584, -0.251, 20.574], [-4.766, 3.06, 20.604], [-7.615, -5.266, 20.595], [-3.779, -1.914, 20.57], [-9.053, 2.238, 20.631], [-5.236, 5.57, 20.618], [-8.093, -2.766, 20.606], [-4.268, 0.574, 20.628], [-7.136, 3.905, 20.667], [-3.301, 7.237, 20.599], [-6.172, -1.093, 20.623], [-2.354, 2.235, 20.592]]}, "structure_relaxed_in_r2scan": {"lattice_angstrom": [[-1.923, 9.993, 0.0], [-7.693, -6.662, 0.0], [-1.691, -3.263, 37.349]], "species": ["Ti", "Ti", "Co", "Co", "Co", "Co", "Co", "Co", "Co", "Co", "Ti", "Co", "Co", "Co", "Ti", "Co", "Si", "Si", "Si", "Ti", "Ti", "Co", "Co", "Ti", "Co", "Co", "Co", "Co", "Co", "Co", "Co", "Co", "Si", "Si", "Si", "Si", "Co", "Si", "Si", "Si", "Si", "Si", "Si", "Si", "Ti", "Si", "Si", "Si", "Si", "Si", "Si", "Si", "Si", "Si", "Si", "Si", "Si", "Si", "Si", "Si", "Si", "Si", "Si", "Si", "Si", "Si", "Si", "Si", "Si", "Si", "Si", "Si", "Si", "Si", "Si", "Si", "Si", "Si", "Si", "Si", "Si", "Si", "Si", "Si", "Si", "Si", "Si", "Si", "Si", "Si", "Si", "Si", "Si", "Si", "Si", "Si", "Si", "Si", "Si", "Si", "Si", "Si", "Si", "Si", "Si", "Si", "Si", "Si", "Si", "Si", "Si", "Si", "Si", "Si", "Si", "Si", "Si", "Si", "Si", "Si", "Si", "Si", "Si", "Si", "Si", "Si", "Si", "Si", "Si", "Si", "Co", "Si", "Si", "Si", "Si", "Si", "Co", "Si", "Si", "Si", "Si", "Co", "Co", "Co", "Co", "Co", "Ti", "Co", "Co", "Co", "Ti", "Co", "Si", "Si", "Si", "Ti", "Si", "Co", "Co", "Ti", "Co", "Co", "Co", "Co", "Co", "Co", "Co", "Co", "Co", "Co", "Ti", "Ti", "Ti", "Co", "Co", "Co", "Co", "Ti", "Ti", "Ti", "Ti", "Co", "Co", "Co", "Co", "Co", "Co", "Co", "Co", "Co", "Co", "Co", "Co", "Ti", "Ti", "Ti", "Ti", "Co", "Co", "Co", "Co", "Co", "Co", "Co", "Co", "Co", "Co", "Co", "Co", "Ti", "Ti", "Ti", "Ti", "Co", "Co", "Co", "Co", "Co", "Co", "Co", "Co"], "cartesian_positions_angstrom": [[-7.878, 0.172, -14.692], [-6.844, -4.797, -14.655], [-5.905, 1.853, -14.629], [-1.124, 0.204, -14.623], [-2.614, 7.692, -14.621], [-1.586, 2.785, -14.604], [-7.382, -2.268, -14.568], [-5.435, -0.658, -14.562], [-8.36, 2.707, -14.608], [-3.48, 1.063, -14.561], [-4.002, 3.519, -14.466], [-2.101, 5.203, -14.553], [-4.943, -3.116, -14.539], [-4.506, 6.038, -14.524], [-3.039, -1.441, -14.409], [-6.433, 4.355, -14.498], [-0.96, 1.591, -12.747], [-7.29, 1.806, -12.725], [-5.971, 5.734, -12.66], [-4.923, 0.752, -12.678], [-2.134, 9.074, -12.695], [-6.481, -3.369, -12.609], [-1.554, 6.667, -12.617], [-1.072, 4.214, -12.511], [-6.892, -0.716, -12.511], [-3.534, 4.956, -12.485], [-3.018, 2.466, -12.448], [-5.509, 3.24, -12.425], [-2.552, -0.034, -12.388], [-3.939, 7.36, -12.364], [-4.502, -1.812, -12.198], [-7.897, 4.055, -12.173], [-7.255, -4.58, -10.778], [-6.333, -1.94, -10.776], [-2.742, 6.174, -10.695], [-8.002, 0.174, -10.67], [-5.143, -3.848, -10.582], [-4.542, 2.219, -10.66], [-1.585, -1.126, -10.61], [-4.005, -0.243, -10.522], [-2.79, 3.766, -10.538], [-5.093, 7.061, -10.454], [-6.312, 4.05, -10.487], [-8.696, 2.725, -10.423], [-1.894, 1.38, -10.102], [-5.692, -3.356, -8.399], [-3.806, 6.64, -8.347], [-7.723, -0.003, -8.303], [-1.924, 3.409, -8.269], [-9.536, 3.364, -8.289], [-5.819, 3.354, -8.245], [-3.873, -0.038, -8.204], [-7.618, -2.233, -7.507], [-5.801, 1.119, -7.486], [-1.913, 1.144, -7.47], [-3.87, 4.449, -7.454], [-1.938, 7.795, -7.457], [-3.815, -2.26, -7.433], [-7.696, 4.506, -7.391], [-7.693, -2.221, -5.104], [-1.923, 7.773, -5.104], [-5.77, 1.11, -5.104], [-7.693, 4.442, -5.104], [-1.923, 1.11, -5.104], [-3.846, 4.442, -5.104], [-3.846, -2.221, -5.104], [-5.77, -1.11, -4.318], [-7.693, 2.221, -4.318], [-3.846, 2.221, -4.318], [-5.77, 5.552, -4.318], [-7.693, -4.442, -4.318], [-1.923, 5.552, -4.318], [-1.923, -1.11, -4.318], [-5.77, -1.11, -1.963], [-7.693, 2.221, -1.963], [-3.846, 2.221, -1.963], [-5.77, 5.552, -1.963], [-7.693, -4.442, -1.963], [-1.923, 5.552, -1.963], [-1.923, -1.11, -1.963], [-3.846, 0.0, -1.178], [-5.77, 3.331, -1.178], [-1.923, 3.331, -1.178], [-3.846, 6.662, -1.178], [-5.77, -3.331, -1.178], [-7.693, 0.0, -1.178], [-1.923, 9.993, -1.178], [-3.846, 0.0, 1.178], [-5.77, 3.331, 1.178], [-1.923, 3.331, 1.178], [-3.846, 6.662, 1.178], [-5.77, -3.331, 1.178], [-7.693, 0.0, 1.178], [-1.923, 9.993, 1.178], [-1.923, 1.11, 1.963], [-3.846, 4.442, 1.963], [-7.693, -2.221, 1.963], [-1.923, 7.773, 1.963], [-3.846, -2.221, 1.963], [-5.77, 1.11, 1.963], [-7.693, 4.442, 1.963], [-1.923, 1.11, 4.318], [-3.846, 4.442, 4.318], [-7.693, -2.221, 4.318], [-1.923, 7.773, 4.318], [-3.846, -2.221, 4.318], [-5.77, 1.11, 4.318], [-7.693, 4.442, 4.318], [-7.693, -4.442, 5.104], [-1.923, 5.552, 5.104], [-5.77, -1.11, 5.104], [-7.693, 2.221, 5.104], [-1.923, -1.11, 5.104], [-3.846, 2.221, 5.104], [-5.77, 5.552, 5.104], [-1.926, -1.047, 7.393], [-7.679, -4.486, 7.432], [-3.83, 2.228, 7.443], [-5.749, 5.614, 7.458], [-5.839, -1.133, 7.478], [-1.979, 5.571, 7.492], [-7.657, 2.235, 7.493], [-3.885, -0.014, 8.192], [-5.791, -3.364, 8.24], [-1.912, 9.959, 8.32], [-5.688, 3.404, 8.339], [-3.844, 6.786, 8.311], [-1.868, 3.305, 8.331], [-7.768, 0.016, 8.334], [-3.323, 8.092, 10.297], [-9.107, 2.653, 10.45], [-3.258, -0.29, 10.471], [-2.396, 2.248, 10.497], [-5.709, 5.938, 10.624], [-8.121, -2.64, 10.483], [-4.632, 3.787, 10.524], [-5.994, -3.591, 10.454], [-7.644, -5.191, 10.604], [-7.242, 4.004, 10.54], [-8.252, 0.146, 10.685], [-5.703, -1.439, 10.901], [-2.079, 7.583, 12.212], [-3.358, 3.277, 12.297], [-0.916, 2.585, 12.325], [-1.339, 5.038, 12.299], [-6.884, -0.112, 12.389], [-3.782, 5.689, 12.415], [-4.446, -0.663, 12.462], [-5.854, 4.076, 12.417], [-4.407, -3.232, 12.551], [-7.601, 2.289, 12.49], [-6.246, -5.071, 12.545], [-0.351, -0.074, 12.576], [-2.427, -1.778, 12.608], [-5.195, 1.52, 12.632], [-2.71, 0.945, 12.706], [-6.713, -2.682, 12.781], [-2.816, 4.75, 14.418], [-5.235, 5.58, 14.462], [-8.588, -0.231, 14.331], [-8.147, -2.716, 14.526], [-3.322, 7.192, 14.472], [-9.06, 2.219, 14.487], [-1.855, -0.27, 14.525], [-6.136, -1.124, 14.494], [-6.643, 1.394, 14.537], [-7.178, 3.86, 14.536], [-2.339, 2.308, 14.572], [-5.729, -3.626, 14.614], [-4.219, 0.612, 14.623], [-4.724, 3.166, 14.546], [-7.656, -5.194, 14.617], [-3.841, -1.942, 14.696], [-4.724, 6.935, 16.602], [-8.59, 3.599, 16.606], [-3.792, 1.97, 16.617], [-7.622, -1.363, 16.543], [-6.647, 5.268, 16.547], [-2.827, 8.606, 16.53], [-5.683, 0.252, 16.564], [-1.853, 3.649, 16.567], [-5.246, -2.226, 16.648], [-1.404, 1.116, 16.605], [-6.183, 2.764, 16.601], [-2.314, 6.129, 16.496], [-3.274, -0.529, 16.625], [-7.146, -3.86, 16.631], [-4.238, 4.479, 16.559], [-8.096, 1.119, 16.536], [-5.685, 4.176, 18.649], [-1.844, 7.519, 18.613], [-4.742, -0.823, 18.666], [-0.906, 2.502, 18.649], [-7.612, 2.505, 18.657], [-3.738, 5.857, 18.595], [-6.679, -2.467, 18.664], [-2.839, 0.826, 18.667], [-6.177, -4.982, 18.67], [-2.331, -1.654, 18.634], [-7.143, 0.021, 18.639], [-3.305, 3.343, 18.64], [-4.256, -3.324, 18.654], [-0.419, 0.005, 18.644], [-5.226, 1.665, 18.664], [-1.369, 5.018, 18.619], [-6.675, 1.401, 20.745], [-2.84, 4.742, 20.654], [-5.694, -3.6, 20.742], [-1.855, -0.268, 20.692], [-8.604, -0.256, 20.717], [-4.744, 3.031, 20.74], [-7.654, -5.282, 20.75], [-3.755, -1.897, 20.72], [-9.035, 2.24, 20.71], [-5.236, 5.564, 20.703], [-8.093, -2.766, 20.679], [-4.271, 0.56, 20.731], [-7.136, 3.908, 20.746], [-3.304, 7.215, 20.676], [-6.182, -1.093, 20.718], [-2.359, 2.208, 20.679]]}}], "notes_on_the_results": {"notes": ["the relaxation of cell 2 stopped before it had settled, so those values aren't a fully relaxed interface's", "in all of its cells the two crystals have mixed, so the interface isn't abrupt: the barrier there is that of the mixed layer found, and not of the contact's own crystal and face, and the interface energy includes the heat of that reaction, as far as this thin cell and short search let it go"]}, "run_times": ["structure search with the learned potential PET-MAD, 2 runs (220 to 221 atoms): 1,435 to 1,454 s each on 16 vCPUs (AMD EPYC).", "r²SCAN relaxation in our DFT code (220 atoms): 1,559 s on 16 vCPUs (AMD EPYC).", "r²SCAN single point in our DFT code, 2 runs (220 to 221 atoms): 5,042 to 20,526 s each on 60 vCPUs (AMD EPYC, Intel Xeon).", "r²SCAN relaxation in our DFT code (221 atoms): 7,803 s on 16 vCPUs (AMD EPYC)."]}